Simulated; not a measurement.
{"formula": "Ba3CaOs2O9", "space_group": "P-3m1", "property": "magnetic ordering temperature, exchange couplings and magnons", "method": {"name": "r²SCAN linear response, with a classical Monte Carlo", "program": "The DFT code and UppASD 6.0.2", "known_error": "On insulators it came within a fifth of the measured ordering temperature for 10 of 16 in our first test, but within a quarter for only 3 of 11 in a second, where it gave 0.5 to 5 times the measured one."}, "notes": ["The spins are turned slightly, with all the electrons free to relax, and the energy is mapped on E = −Σ J e·e over pairs of unit vectors, so a positive J favours parallel spins.", "The magnons are from linear spin-wave theory without anisotropy.", "The response is on a k-mesh of 100 points, with 162 empty bands and a smearing of 0.05 eV.", "Moments on 4d and 5d elements, here Os, often shrink when they're turned far, which this model leaves out. Of the insulators on which we first tested this response against measurement, only one had such spins.", "The Curie–Weiss temperature is much rougher than an ordering temperature, and can have the wrong sign where couplings compete.", "A coupling's neighbours are the number of such pairs that an atom of its first site has, on average.", "With the same couplings, quantum spins S would have mean-field and Curie–Weiss temperatures (S + 1)/S times as large as these classical ones.", "An element's sites are numbered as they come in the structure.", "The values leave out spin–orbit coupling.", "The remaining notes are on the crystal's structure and ground state.", "With spin–orbit coupling a gap in r²SCAN is usually too narrow, so it needn't be nearer the real one than the gap without.", "The magnetic orders were compared without spin–orbit coupling, which is strong on Os, and can change which is lowest.", "r²SCAN can choose the wrong magnetic order, or give one to a crystal that really has none."], "caution": "The crystal's structure or ground state is in some doubt; see the notes after the results.", "structure": {"cell": {"a": 5.831, "c": 7.161}, "sites": [["Ba", "1a", 0, 0, 0], ["Ba", "2d", "1/3", "2/3", 0.3359], ["Ca", "1b", 0, 0, 0.5], ["Os", "2d", "1/3", "2/3", 0.8418], ["O", "3e", 0.5, 0, 0], ["O", "6i", 0.1792, 0.8208, 0.6871]], "relaxed_in": "r²SCAN", "starting_structure": "a calculated one from the Alexandria database"}, "values": {"neel_temperature_K": 429, "mean_field_temperature_K": 799, "curie_weiss_temperature_K": -949, "model_keeps_the_order": true, "magnon_bandwidth_meV": 162, "fastest_magnon_speed_km_per_s": 60, "slowest_magnon_speed_km_per_s": 49, "mean_spins_with_what_they_induce_μB": {"Os": 2.46}, "chief_couplings": [{"pair": "Os–Os", "distance_Å": 4.06, "neighbours": 3, "spins": "opposed", "J_meV": -70.4}, {"pair": "Os–Os", "distance_Å": 5.83, "neighbours": 6, "spins": "parallel", "J_meV": -3.5}, {"pair": "Os–Os", "distance_Å": 5.94, "neighbours": 3, "spins": "opposed", "J_meV": -4.3}]}, "ground_state": {"method": "r²SCAN", "program": "dft", "energy_above_hull_meV_per_atom": 0, "magnetic_order": "antiferromagnetic"}, "notes_on_the_results": {"notes": ["In this calculation it is an insulator. The moment on O2 (0.13 μB) counts as induced, and not as a spin.", "All of one atom's couplings add up to: Os +206 meV. In such a sum each counts as positive where it favours this order. The model fades them out between 7 and 14 Å, and each sum is of the faded ones, though the chief couplings are given whole. In the model, parallel spins lie 226 meV per spin above this order, with the structure held.", "In the model this order is stable against every small turn, so no spiral, canting or other order lies lower.", "The remaining notes are on the crystal's structure and ground state.", "Without a U, the gap in r²SCAN of a compound with moments on an open d shell can be several times too narrow."]}, "run_times": {"this_property": ["r²SCAN single point (15 atoms, 100 k-points, spin-polarised, light settings): 30 s on 4 vCPUs (Intel Xeon).", "r²SCAN single point with exchange couplings (15 atoms, 100 k-points, spin-polarised): 2.5 min on 16 vCPUs (Intel Xeon).", "UppASD, classical Heisenberg Monte Carlo temperature scan with the model's ground state and spin waves (2 spins and 113 couplings per cell, supercells of some thousands of spins): 16 s on 16 vCPUs (Intel Xeon).", "Together these used 46 vCPU-minutes."]}}